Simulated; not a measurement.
{"formula": "Sc2Pt2Au", "space_group": "P4/mbm", "property": "plasma frequency and Fermi velocity", "method": {"name": "r²SCAN", "program": "The DFT code and BoltzTraP2 26.3.1", "known_error": "In our tests on 28 metals, its plasma frequencies missed the measured ones by 13% in the median and were mostly too high, most of all in the magnets Fe and FeSn, at 1.7 and 2.6 times the measured."}, "notes": ["BoltzTraP2 interpolated the bands from 1900 irreducible k-points. The sums over the Fermi surface are at 300 K, without spin–orbit coupling. The plasma frequency is Drude's, unscreened. All electrons are taken to have one mean free path λ, which isn't calculated. Correlations that make electrons heavier are left out."], "values": {"plasma_frequency_eV": 4.56, "rms_fermi_velocity_1e5_m_per_s": 4.87, "resistivity_times_mean_free_path_1e-16_ohm_m2": 13.1, "lowest_plasma_frequency_eV": 4.17, "highest_plasma_frequency_eV": 5.24, "resistivity_times_mean_free_path_along_best_axis_1e-16_ohm_m2": 10.6, "resistivity_times_mean_free_path_along_worst_axis_1e-16_ohm_m2": 14.9}, "structure": {"cell": {"a": 7.401, "c": 3.344}, "sites": [["Sc", "4g", 0.1665, 0.6665, 0], ["Pt", "4h", 0.3663, 0.8663, 0.5], ["Au", "2b", 0, 0, 0.5]], "relaxed_in": "r²SCAN", "starting_structure": "a calculated one from the Alexandria database"}, "ground_state": {"method": "r²SCAN", "program": "dft", "energy_above_hull_meV_per_atom": 40, "magnetic_order": "none"}, "notes_on_the_results": {"notes": ["The plasma frequency is 4.17 eV in the ab plane and 5.24 along c, with a root mean square of 4.56. On their own k-mesh, these sums have 0.61 states per eV and atom at the Fermi level.", "The resistivity times λ is 14.9 × 10⁻¹⁶ Ω m² in the ab plane and 10.6 along c, with a harmonic mean of 13.1."]}, "run_times": {"this_property": ["r²SCAN single point with band energies (10 atoms, 252 k-points, bands at 54 k-points): 17 s on 4 vCPUs (AMD EPYC).", "r²SCAN single point with band energies, 9 runs (10 atoms, 252 k-points): from 11 s (bands at 130 k-points) to 25 s (bands at 950 k-points) on 16 vCPUs (AMD EPYC), summing to 2.5 min.", "BoltzTraP2, band interpolation and Boltzmann transport, 5 runs (10 atoms, 8 bands): from 9 s (54 irreducible k-points) to 31 s (1,900 irreducible k-points) on 4 vCPUs (AMD EPYC), summing to 71 s.", "Together these used 45 vCPU-minutes."]}}